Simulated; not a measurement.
{"material": "amorphous SiO₂/largely crystalline HfO₂ with an oxide layer of 75% Ti and 25% Dy", "family": "dipole layers between amorphous silica and largely crystalline hafnia", "design": {"dopant": "Dy", "codopant": "Ti", "share": 75}, "added_cations_1e14_per_cm2": {"Dy": 1.81, "Ti": 5.44}, "method": "Learned potentials made this structure. NEP89 quenched the two films, and PET-MAD relaxed them, and then, with every mass set to 25 u, melted the middle of the stack at 5000 K, held it at 3200 K for 4.5 ps, cooled it to 1400 K in 9 ps and then to 100 K, and relaxed it. r²SCAN in our DFT code at 500 eV (PAW, Γ point, dipole correction) then relaxed it for up to 12 steps, towards 0.12 eV/Å. Atoms tagged 0 stayed where the potentials put them, and those tagged 2 moved as one body. The undoped stacks' and crystalline oxides' values were calculated beforehand in our DFT code, with the same PAW files. A threshold shift is the vacuum step of a blank, which is the same stack with a layer of HfO₂, less this stack's. The learned potential is poor for open 4f shells, so it melted Y in place of Dy, and only the DFT relaxation tells the two apart. There Dy is trivalent, with its 4f electrons held in the core, so their levels are left out of the gap.", "check_against_measurements": "This method missed its check: for six elements, differences between mean shifts were 0.32 V off, where 0.25 was allowed and predicting no change gives 0.44. That supports a large change's direction, and not its size. The other quantities are unchecked. Measured with Dy alone, in other stacks: about −0.25 V from a 1 nm cap, of which an unknown share reached the interface (Van Elshocht et al., Journal of Vacuum Science and Technology B 27, 209, 2009). Measured with Ti alone, in other stacks: about +0.25 V for 1 nm of its oxide (Maeng et al., Applied Physics Letters 96, 082905, 2010).", "limits": "There is no silicon channel, gate metal or fixed charge, and the layer was put at the interface by hand. The potentials have no explicit long-range electrostatics. PET-MAD's energies favour large dipoles more than r²SCAN's do, so it probably exaggerates differences between layers. The slab's free faces can set its gap. The melt's height is fixed by an assumed volume for each oxide, which the added thickness mostly repeats.", "note": "This is one small glass. Its step scatters from glass to glass by 0.6 to 1.2 V, depending on the layer, so only the mean of many is a prediction. A state's shares are as our DFT code divides it among the atoms, and another division would give other shares.", "caution": "Some of these results are doubtful; see the notes after them.", "zero_of_the_shifts": "The blank only adds HfO₂ to HfO₂, which should shift nothing, yet its vacuum step lies 0.26 ± 0.05 V from that of the stack with no layer, for an unknown cause. So the zero of these shifts is unsure by about that much, and those from the blank were mostly more negative than the measured ones. This layer's mean shift is negative from the blank and positive from the stack with no layer, so the calculation doesn't show which way it moves a threshold.", "threshold_shift_of_all_cells_V": {"mean": -0.011, "standard_error": 0.064, "cells": 127, "mean_from_the_stack_with_no_layer": 0.257}, "r2SCAN": {"vacuum_step_hafnia_less_silica_eV": -0.711, "slab_gap_eV": 3.372, "highest_filled_state_shares": {"O": 0.95, "Si": 0.0, "Hf": 0.05, "Ti": 0.0, "Dy": 0.0}, "lowest_empty_state_shares": {"O": 0.18, "Si": 0.0, "Hf": 0.03, "Ti": 0.79, "Dy": 0.0}, "threshold_shift_V": -0.023, "largest_force_left_eV_per_angstrom": 0.092, "dopants": {"Dy": {"effective_coordination_number": 5.92, "oxygen_bond_angstrom": 2.299, "share_of_its_oxygens_on_Si": 0.45, "share_of_its_oxygens_on_Hf": 0.64}, "Ti": {"effective_coordination_number": 4.51, "oxygen_bond_angstrom": 1.878, "share_of_its_oxygens_on_Si": 0.28, "share_of_its_oxygens_on_Hf": 0.6}}, "Si_O_Si_bridges": 43, "oxygens_on_one_Si": 11, "O_O_bonds": 0}, "structure_from_the_learned_potentials": {"cell_angstrom": [10.5, 10.5, 29.0], "elements": "O O Si O O O O O O O Si O O O Si Si O O Si Si O O Si Si O O Si O Si Si O Si Si Si Si Si O Si Si O Si O Si O O O O O Si O O O O O O Si O O O O O O O Si O O Si O O O O O O Hf Hf Hf O O O Hf O O O O O Hf O O O Hf Hf Hf O O O Hf O O O O O Hf O O O O O O O Hf O O O O Hf O Hf O O Hf Hf O O O Hf O O O O O Hf O Hf Hf Hf Hf O Hf O O O Hf O Hf O O O O O Ti O O Ti Ti O Dy O O O O O Dy Ti O Ti O Ti", "tags": "10100010110100101111011010000011100011111111101011110000100000100001011122112221211122111112122221211212212122121111121221112222222111121112222111111111111111111111111", "positions_angstrom": [[8.366, 8.814, 10.045], [10.096, 2.97, 6.126], [1.64, 10.085, 11.373], [10.276, 7.886, 8.249], [8.275, 9.634, 7.606], [0.673, 5.413, 7.367], [8.48, 5.08, 10.283], [6.567, 9.819, 5.461], [1.102, 6.318, 9.809], [0.995, 8.852, 12.212], [7.968, 6.648, 6.475], [5.039, 7.0, 15.294], [10.433, 0.871, 7.67], [6.603, 4.826, 8.467], [7.111, 8.22, 10.879], [10.237, 1.318, 6.116], [1.342, 5.725, 14.701], [9.673, 1.553, 13.3], [8.466, 2.187, 12.442], [1.462, 5.028, 10.68], [8.426, 7.992, 5.619], [3.877, 2.378, 11.27], [6.941, 4.617, 12.96], [3.906, 7.888, 8.025], [4.019, 8.3, 9.566], [9.047, 0.356, 5.491], [1.273, 0.52, 8.501], [5.052, 3.951, 6.645], [8.095, 9.594, 5.993], [8.754, 8.41, 8.557], [6.286, 4.712, 11.437], [4.335, 8.775, 11.072], [3.205, 2.693, 9.828], [2.573, 0.771, 5.961], [4.541, 2.48, 7.096], [5.128, 10.182, 6.126], [4.227, 7.665, 12.278], [0.774, 1.604, 13.537], [8.073, 7.422, 13.778], [7.785, 7.766, 12.235], [6.909, 5.363, 10.012], [3.956, 1.85, 14.133], [1.836, 4.663, 13.578], [2.729, 4.266, 10.018], [1.534, 5.589, 12.226], [2.347, 10.496, 7.397], [5.902, 3.734, 13.812], [4.578, 6.407, 7.876], [9.367, 3.727, 10.113], [0.285, 3.937, 10.827], [6.481, 6.91, 10.164], [8.713, 2.409, 10.824], [7.896, 7.128, 8.044], [5.435, 1.147, 6.808], [3.135, 2.264, 6.3], [9.962, 4.317, 7.088], [1.381, 0.99, 12.156], [4.354, 2.448, 8.702], [2.32, 7.533, 7.786], [6.473, 6.124, 6.118], [8.878, 5.3, 6.365], [1.109, 0.936, 5.28], [3.263, 9.948, 11.352], [0.96, 6.769, 8.261], [9.624, 3.639, 8.535], [4.681, 8.892, 7.011], [5.628, 5.337, 7.268], [1.923, 1.855, 9.248], [3.78, 10.468, 5.202], [9.586, 6.866, 13.91], [2.0, 9.197, 17.718], [1.061, 10.068, 9.818], [5.706, 5.664, 21.788], [6.961, 2.162, 23.369], [8.538, 0.394, 18.592], [3.31, 0.343, 18.446], [8.429, 5.666, 21.974], [5.706, 2.163, 21.787], [5.669, 0.413, 23.744], [3.446, 7.385, 18.528], [5.667, 7.419, 23.743], [2.369, 5.67, 18.046], [7.509, 5.515, 18.399], [8.43, 4.079, 16.618], [0.414, 3.915, 23.735], [9.545, 7.415, 22.262], [4.534, 9.102, 18.232], [9.778, 4.012, 19.933], [1.176, 0.732, 14.837], [4.788, 1.828, 15.987], [8.491, 7.475, 18.321], [6.963, 9.161, 23.369], [4.576, 3.773, 16.547], [3.181, 2.165, 21.983], [5.709, 9.16, 21.786], [9.543, 3.914, 22.261], [0.415, 0.414, 23.736], [9.791, 7.431, 20.106], [8.431, 9.164, 21.975], [1.762, 0.36, 19.781], [1.862, 7.495, 19.784], [4.293, 7.417, 22.273], [3.409, 0.375, 16.343], [8.11, 7.413, 23.792], [2.855, 3.915, 23.795], [4.53, 0.384, 20.164], [5.667, 3.917, 23.744], [1.815, 3.992, 19.835], [8.108, 3.915, 23.788], [1.706, 9.163, 23.369], [9.844, 2.101, 18.202], [0.413, 7.414, 23.736], [7.33, 9.225, 18.162], [9.782, 0.372, 20.165], [5.966, 2.111, 19.721], [7.397, 2.126, 18.215], [0.765, 2.242, 19.607], [0.457, 5.659, 21.779], [4.822, 1.741, 18.076], [1.707, 5.662, 23.368], [6.962, 5.665, 23.369], [7.016, 7.346, 19.859], [8.106, 6.903, 16.356], [7.241, 1.175, 12.762], [9.544, 0.415, 22.263], [3.178, 9.167, 21.983], [2.854, 0.415, 23.798], [3.179, 5.666, 21.982], [0.454, 2.162, 21.781], [8.11, 0.413, 23.79], [4.295, 0.415, 22.274], [4.516, 7.436, 20.194], [0.961, 7.662, 13.791], [0.624, 9.149, 19.616], [5.949, 9.141, 19.694], [4.295, 3.917, 22.272], [4.546, 3.834, 20.014], [3.42, 3.96, 18.344], [10.159, 6.102, 17.942], [0.456, 9.16, 21.781], [8.427, 2.164, 21.975], [1.708, 2.164, 23.367], [2.853, 7.415, 23.796], [0.731, 5.712, 19.598], [3.409, 4.448, 13.445], [5.29, 9.692, 13.938], [2.722, 8.577, 14.625], [1.109, 3.216, 13.708], [7.186, 5.974, 13.891], [4.437, 8.106, 14.093], [9.788, 9.236, 18.14], [2.306, 2.238, 18.154], [8.451, 3.659, 18.441], [1.813, 9.776, 15.822], [7.045, 3.867, 19.955], [9.781, 5.602, 15.913], [8.312, 3.75, 12.956], [0.413, 8.66, 15.373], [7.802, 8.862, 14.473], [5.9, 9.277, 11.05], [7.088, 0.393, 20.03], [6.292, 5.472, 16.334], [4.388, 3.018, 12.938], [6.556, 1.001, 15.565], [6.885, 10.451, 14.157], [4.969, 5.857, 18.236], [6.17, 5.616, 19.743]]}, "structure_after_r2SCAN": {"cell_angstrom": [10.5, 10.5, 29.0], "elements": "O O Si O O O O O O O Si O O O Si Si O O Si Si O O Si Si O O Si O Si Si O Si Si Si Si Si O Si Si O Si O Si O O O O O Si O O O O O O Si O O O O O O O Si O O Si O O O O O O Hf Hf Hf O O O Hf O O O O O Hf O O O Hf Hf Hf O O O Hf O O O O O Hf O O O O O O O Hf O O O O Hf O Hf O O Hf Hf O O O Hf O O O O O Hf O Hf Hf Hf Hf O Hf O O O Hf O Hf O O O O O Ti O O Ti Ti O Dy O O O O O Dy Ti O Ti O Ti", "tags": "10100010110100101111011010000011100011111111101011110000100000100001011122112221211122111112122221211212212122121111121221112222222111121112222111111111111111111111111", "positions_angstrom": [[8.389, 8.711, 10.091], [10.096, 2.97, 6.126], [1.656, 10.017, 11.317], [10.276, 7.886, 8.249], [8.275, 9.634, 7.606], [0.673, 5.413, 7.367], [8.482, 5.009, 10.322], [6.567, 9.819, 5.461], [1.072, 6.317, 9.807], [0.981, 8.741, 12.031], [7.968, 6.648, 6.475], [4.892, 6.758, 15.148], [10.433, 0.871, 7.67], [6.603, 4.826, 8.467], [7.139, 8.188, 11.006], [10.237, 1.318, 6.116], [1.286, 5.591, 14.613], [9.622, 1.432, 13.228], [8.438, 2.054, 12.337], [1.467, 5.013, 10.629], [8.426, 7.992, 5.619], [3.777, 2.316, 11.177], [6.919, 4.482, 12.825], [3.906, 7.888, 8.025], [4.006, 8.31, 9.543], [9.047, 0.356, 5.491], [1.273, 0.52, 8.501], [5.052, 3.951, 6.645], [8.095, 9.594, 5.993], [8.754, 8.41, 8.557], [6.233, 4.474, 11.312], [4.358, 8.752, 11.041], [3.157, 2.704, 9.753], [2.573, 0.771, 5.961], [4.541, 2.48, 7.096], [5.128, 10.182, 6.126], [4.229, 7.56, 12.152], [0.72, 1.536, 13.434], [8.032, 7.325, 14.048], [7.6, 7.989, 12.51], [6.917, 5.293, 10.016], [3.959, 1.613, 13.825], [1.836, 4.56, 13.505], [2.727, 4.283, 9.932], [1.59, 5.552, 12.176], [2.347, 10.496, 7.397], [5.899, 3.624, 13.748], [4.578, 6.407, 7.876], [9.387, 3.676, 10.11], [0.309, 3.909, 10.812], [6.561, 6.826, 10.325], [8.762, 2.315, 10.742], [7.896, 7.128, 8.044], [5.435, 1.147, 6.808], [3.135, 2.264, 6.3], [9.962, 4.317, 7.088], [1.34, 0.923, 12.07], [4.354, 2.448, 8.702], [2.32, 7.533, 7.786], [6.473, 6.124, 6.118], [8.878, 5.3, 6.365], [1.109, 0.936, 5.28], [3.279, 9.909, 11.366], [0.96, 6.769, 8.261], [9.624, 3.639, 8.535], [4.681, 8.892, 7.011], [5.628, 5.337, 7.268], [1.87, 1.893, 9.187], [3.78, 10.468, 5.202], [9.522, 6.693, 13.661], [1.764, 9.024, 17.326], [1.099, 10.037, 9.767], [5.521, 5.327, 21.316], [6.776, 1.825, 22.897], [8.342, 0.072, 18.072], [3.132, 0.049, 18.084], [8.244, 5.329, 21.502], [5.521, 1.826, 21.315], [5.484, 0.076, 23.272], [3.292, 7.001, 18.06], [5.482, 7.082, 23.272], [2.168, 5.3, 17.611], [7.276, 5.28, 17.829], [8.176, 3.738, 16.142], [0.229, 3.578, 23.264], [9.36, 7.077, 21.79], [4.309, 8.754, 17.821], [9.583, 3.696, 19.456], [1.148, 0.734, 14.747], [4.752, 1.485, 15.673], [8.332, 7.157, 17.872], [6.778, 8.824, 22.897], [4.4, 3.434, 16.142], [2.996, 1.828, 21.512], [5.524, 8.822, 21.314], [9.358, 3.577, 21.789], [0.23, 0.077, 23.264], [9.612, 7.084, 19.595], [8.246, 8.826, 21.504], [1.586, 0.053, 19.412], [1.683, 7.176, 19.27], [4.108, 7.08, 21.802], [3.403, 0.043, 15.992], [7.925, 7.076, 23.32], [2.67, 3.578, 23.324], [4.386, 0.039, 19.718], [5.482, 3.58, 23.272], [1.616, 3.646, 19.397], [7.923, 3.577, 23.316], [1.52, 8.826, 22.897], [9.638, 1.787, 17.721], [0.228, 7.077, 23.264], [7.127, 8.864, 17.677], [9.586, 0.051, 19.663], [5.821, 1.829, 19.297], [7.202, 1.84, 17.778], [0.548, 1.902, 19.147], [0.272, 5.321, 21.308], [4.587, 1.523, 17.738], [1.522, 5.325, 22.896], [6.777, 5.327, 22.897], [6.883, 7.038, 19.422], [8.026, 6.673, 15.698], [7.204, 1.058, 12.587], [9.359, 0.078, 21.791], [2.993, 8.83, 21.511], [2.669, 0.078, 23.326], [2.994, 5.329, 21.51], [0.268, 1.825, 21.31], [7.925, 0.076, 23.319], [4.11, 0.078, 21.803], [4.382, 7.029, 19.714], [0.873, 7.489, 13.541], [0.446, 8.849, 19.151], [5.774, 8.817, 19.226], [4.11, 3.58, 21.8], [4.356, 3.49, 19.601], [3.228, 3.586, 17.942], [9.934, 5.698, 17.426], [0.27, 8.823, 21.309], [8.242, 1.826, 21.503], [1.522, 1.827, 22.896], [2.668, 7.078, 23.325], [0.546, 5.373, 19.101], [3.392, 4.279, 13.378], [5.315, 9.479, 13.89], [2.624, 8.333, 14.411], [1.009, 3.164, 13.602], [7.088, 5.858, 13.643], [4.38, 7.945, 13.969], [9.595, 8.896, 17.678], [2.077, 1.884, 17.709], [8.252, 3.376, 17.97], [1.7, 9.624, 15.514], [6.868, 3.627, 19.452], [9.632, 5.126, 15.389], [8.298, 3.622, 12.871], [0.268, 8.664, 14.953], [7.974, 8.905, 14.638], [5.908, 9.253, 10.98], [6.916, 0.062, 19.521], [6.036, 5.03, 15.859], [4.407, 2.898, 12.785], [6.598, 0.82, 15.36], [6.948, 10.241, 13.981], [4.749, 5.466, 17.797], [5.967, 5.358, 19.276]]}, "notes_on_the_results": {"known_limit": "Where our DFT code holds a lanthanide's 4f shell in the core, it uses pslibrary's PAW files with an added f projector. That projector was set by agreement with VASP, so a repeat in VASP isn't wholly independent. "}, "run_times": ["melt and quench of 2 cells with the learned potential PET-MAD, 64 runs (167 atoms): 2,048 to 5,146 s each on 4 vCPUs (AMD EPYC, Intel Xeon).", "r²SCAN relaxation in our DFT code, 127 runs (167 atoms): 100 to 1,174 s each on 16 vCPUs (AMD EPYC, Intel Xeon).", "HSE06 single point in our DFT code, 4 runs (167 atoms): 507 to 1,115 s each on 16 vCPUs (AMD EPYC, Intel Xeon)."]}